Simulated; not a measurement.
{"formula": "Na3Tm2SbTe6", "space_group": "C2/m", "property": "effective masses", "method": {"name": "r²SCAN+rVV10 without spin–orbit coupling or phonons, as the bare bands' conductivity masses, averaged over each edge's carriers at 300 K", "program": "Our DFT code and BoltzTraP2 26.3.1", "known_error": "We have no test with 4f electrons in the core, and in our tests against HSE06 with spin–orbit coupling, r²SCAN's mean masses were 8% off for the electrons of 12 semiconductors and 13% off for the holes of nine, which were mostly too light."}, "notes": ["A carrier's mass is the harmonic mean over directions.", "The distance to the next band is the least at one k-point, among the states within 0.1 eV of the edge.", "Spin–orbit coupling on its heavy atoms can change the masses markedly.", "Real 4f levels, which are left out, can lie within the gap, and then take the place of a band edge.", "Coordinates of k are in the reciprocal axes of the conventional cell.", "The remaining notes are on the crystal's structure and ground state.", "Tm is calculated as trivalent, with its 4f electrons held in the core, so their moment and levels are left out. Its PAW file is pslibrary's, regenerated with an added f projector that was set by agreement with VASP.", "Tm's empty 4f level may really lie below the conduction band, and narrow the gap.", "The gap in r²SCAN+rVV10 is usually too narrow, unless a real 4f level lies inside it.", "With spin–orbit coupling a gap in r²SCAN+rVV10 is usually too narrow, so it needn't be nearer the real one than the gap without.", "The ground state's values with spin–orbit coupling are our DFT code's without it, plus the changes that VASP finds in r²SCAN, since our DFT code can't add it with our PAW files that hold 4f electrons in the core."], "caution": "The crystal's structure or ground state is in some doubt; see the notes after the results.", "values": {"electron_mass_mₑ": 0.96, "electron_masses_by_direction_mₑ": {"at 19° from the normal to the bc plane": 0.76, "at 19° from c": 1.1, "along b": 1.1}, "electron_density_of_states_mass_mₑ": 2.6, "effective_density_of_conduction_states_at_300_K_per_cm3": 1e+20, "conduction_bottom_at": "near k = (0.45, 0.63, −0.47)", "distance_to_the_next_conduction_band_eV": 0.01, "hole_mass_mₑ": 0.9, "hole_masses_by_direction_mₑ": {"at 5° from a": 0.55, "along b": 0.84, "at 5° from the normal to the ab plane": 3.1}, "hole_density_of_states_mass_mₑ": 3.1, "effective_density_of_valence_states_at_300_K_per_cm3": 1.3e+20, "valence_top_at": "near k = (0.19, 0.24, 0.15)", "distance_to_the_next_valence_band_eV": 0.18}, "structure": {"cell": {"a": 7.567, "b": 13.105, "c": 7.825, "beta": 108.79}, "sites": [["Na", "2a", 0, 0, 0], ["Na", "4g", 0, 0.3373, 0], ["Tm", "4h", 0, 0.1672, 0.5], ["Sb", "2d", 0, 0.5, 0.5], ["Te", "4i", 0.2417, 0, 0.7304], ["Te", "8j", 0.2448, 0.3327, 0.7322]], "relaxed_in": "r²SCAN+rVV10", "starting_structure": "a calculated one from the Alexandria database"}, "ground_state": {"method": "r²SCAN+rVV10", "program": "our DFT code", "energy_above_hull_meV_per_atom": 3, "magnetic_order_without_4f_moments": "none"}, "notes_on_the_results": {"notes": ["The remaining notes are on the crystal's structure and ground state.", "The ground state's band edges weren't searched for again with spin–orbit coupling, so its gap with that may be too wide."]}, "run_times": {"this_property": ["Our DFT code, r²SCAN+rVV10 single point with band energies, 6 runs (12 atoms, 3×3×3 k-mesh): from 10 s (bands at 52 k-points) to 20 s (bands at 320 k-points) on 16 vCPUs, summing to 95 s.", "Our DFT code, r²SCAN+rVV10 single point with band energies (12 atoms, 3×3×3 k-mesh, bands at 2 k-points): 6 s on 4 vCPUs (AMD EPYC).", "BoltzTraP2, band interpolation and Boltzmann transport (12 atoms, 8 bands, 765 irreducible k-points): 37 s on 4 vCPUs (AMD EPYC).", "Together these used 28 vCPU-minutes."]}}